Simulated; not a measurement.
{"material": "amorphous Sb₂₉Ge₁₀Se₆₁", "family": "infrared chalcogenide glasses", "design": {"base": "Se", "second": "Sb", "second_percent": 29, "third": "Ge", "third_percent": 10, "fourth": null, "fourth_percent": 0}, "nominal_atomic_percent": {"Ge": 10.0, "Sb": 29.0, "Se": 61.0}, "method": "One cell of this glass, which learned potentials quenched from the melt and DFT then relaxed. One cell's values scatter about the glass's. The melts were cooled under a load, which was chosen to bring six trial glasses near their measured densities. So fast a quench leaves more disorder than a real glass has, and the composition may really crystallise or unmix. VASP then calculated the cells in r²SCAN+rVV10 at one k-point, without spin. A cell counts as relaxed if no force is over 0.15 eV/Å. A learned potential proposes how the ions follow a strain or a field, and directions in which it slides are pinned. That can leave one cell's modulus a fifth too high. The moduli are Voigt's averages, an upper bound. Neighbours are counted within 0.4 Å of the sum of their covalent radii but not across four-membered rings, and their means are over the atoms. The mean bond length averages each kind of bond's median. The formation energy is from the elements' crystals and molecules, whose runs had their own cutoff and k-meshes, with no correction. The electrons' responses are plain r²SCAN's. The spectrum is of independent electrons on a finer mesh, with the empty bands raised by HSE06's shift. Tauc's line is fitted where α is 100,000 to 400,000 per cm. The index is at 1550 nm, from that spectrum alone. The index leaves out the defects' absorption, below the Tauc gap or under 0.25 eV in r²SCAN. A nearly gapless cell's index can be a fifth from the others'.", "check_against_measurements": {"summary": "Against measurements on chalcogenide films and glasses, this method's mean error, and its root-mean-square error in a change, were: density 3% low and 4% (32 cases, and 1 with no value); Young's modulus 14% low and 20% (32 cases); index 7% high and 11% (18 cases); dielectric constant κ 4% high and 24% (8 cases, and 2 with no value); Tauc gap 22% low and 29% (27 cases). Over amorphous materials of all sorts, they were 1% high and 2% for 50 bond lengths, and 1% high and 13% for 53 coordination numbers. Between like materials the Tauc gap did no better than predicting no change. There were too few cases to judge dielectric constant κ. No formation energy or thermal conductivity was compared.", "properties": {"density": {"bar": "met", "least_change_taken_as_resolved": "10%"}, "Young's modulus": {"bar": "missed, with an error in a change of 20%, against a bar of 13% and 44% for predicting no change", "least_change_taken_as_resolved": "22%"}, "refractive index": {"bar": "missed, with an error in a change of 11%, against a bar of 3.5% and 22% for predicting no change", "least_change_taken_as_resolved": "13%"}, "mean bond length": {"bar": "missed, with an error in a change of 2.7% among films, against a bar of 2% and 22% for predicting no change", "least_change_taken_as_resolved": "4%"}, "mean coordination number": {"bar": "missed, with an error in a change of 13% (15% among films), against a bar of 10% and 69% for predicting no change", "least_change_taken_as_resolved": "17%"}}, "failed": {"Tauc gap, between like materials": "an error in a change of 29%, against a bar of 9% and 24% for predicting no change"}}, "atoms_in_the_cell": {"Ge": 10, "Sb": 28, "Se": 60}, "density_g_per_cm3": 4.82, "youngs_modulus_gpa": 17.881, "mean_coordination": 2.571, "mean_bond_length_angstrom": 2.556, "formation_energy_ev_per_atom": -0.199, "static_dielectric_constant": 16.409, "refractive_index": 2.934, "tauc_gap_ev": 1.616, "bulk_modulus_gpa": 13.615, "shear_modulus_gpa": 6.979, "electronic_dielectric_constant": 8.213, "hse06_gap_between_levels_at_gamma_ev": 1.547, "failures": [], "structure_from_the_learned_potential": {"cubic_cell_side_angstrom": 14.477, "positions_angstrom": {"Ge": [[6.156, 12.016, 13.507], [4.313, 7.672, 8.532], [4.052, 9.395, 5.418], [13.302, 4.984, 8.403], [13.241, 13.229, 1.734], [12.617, 10.709, 4.196], [9.739, 3.074, 9.565], [4.21, 3.972, 12.266], [0.751, 8.754, 14.046], [9.338, 7.387, 12.977]], "Sb": [[1.909, 5.124, 0.085], [12.047, 4.815, 12.021], [12.802, 3.157, 5.176], [2.384, 4.021, 8.484], [7.347, 6.029, 10.089], [2.911, 9.916, 10.939], [4.316, 1.125, 4.721], [1.396, 0.204, 12.131], [14.17, 11.834, 8.975], [6.833, 6.477, 4.696], [8.788, 0.571, 3.512], [11.393, 5.142, 2.495], [9.429, 9.435, 3.645], [3.2, 9.089, 2.367], [7.008, 7.974, 0.755], [11.19, 13.259, 6.451], [7.727, 14.271, 7.836], [12.897, 14.416, 9.03], [5.505, 13.41, 2.526], [1.711, 13.764, 6.435], [5.338, 0.419, 11.365], [12.927, 8.602, 10.867], [11.632, 1.647, 0.183], [12.121, 7.489, 5.784], [7.876, 11.352, 10.729], [3.213, 4.529, 3.499], [6.45, 2.977, 1.641], [12.953, 12.315, 12.985]], "Se": [[11.305, 12.414, 0.704], [0.209, 1.112, 7.567], [7.214, 13.103, 4.444], [10.683, 4.715, 5.003], [7.514, 6.01, 13.626], [0.588, 6.684, 12.933], [4.188, 3.566, 5.672], [14.318, 12.185, 3.594], [6.629, 7.456, 8.026], [0.786, 8.776, 9.821], [13.339, 9.853, 6.238], [8.972, 0.845, 9.927], [4.612, 4.257, 9.931], [2.734, 6.369, 7.353], [9.745, 3.605, 11.901], [2.665, 7.693, 4.527], [10.622, 12.044, 4.148], [8.058, 13.151, 12.668], [1.776, 0.662, 4.243], [14.434, 4.86, 6.321], [5.934, 2.56, 12.941], [0.908, 12.191, 11.26], [0.433, 12.801, 0.111], [13.278, 3.529, 13.933], [3.853, 2.51, 1.904], [8.433, 4.526, 8.251], [9.994, 3.112, 1.563], [9.222, 12.163, 7.693], [3.315, 11.188, 4.05], [8.56, 6.879, 2.712], [11.952, 10.82, 9.913], [6.145, 12.577, 9.243], [4.048, 7.544, 10.841], [11.947, 6.94, 8.378], [9.689, 8.448, 6.025], [0.438, 4.793, 10.106], [4.093, 0.074, 7.126], [4.247, 13.424, 13.247], [5.987, 10.105, 12.115], [13.075, 9.67, 13.408], [2.979, 0.971, 10.24], [1.986, 3.274, 12.74], [9.045, 9.324, 14.333], [3.845, 9.904, 7.701], [6.262, 11.235, 1.246], [11.862, 8.912, 2.787], [5.356, 5.779, 2.636], [0.683, 8.613, 1.921], [11.891, 3.015, 8.441], [7.277, 2.593, 4.158], [9.321, 7.772, 10.66], [11.378, 6.565, 13.806], [13.757, 4.178, 2.94], [7.094, 0.438, 1.062], [13.509, 0.971, 11.371], [2.751, 9.883, 13.545], [13.164, 1.056, 2.218], [4.272, 5.85, 13.764], [6.284, 9.045, 4.626], [9.985, 1.009, 5.976]]}}, "structure_relaxed_by_dft": {"cubic_cell_side_angstrom": 14.513, "positions_angstrom": {"Ge": [[6.291, 12.066, 13.463], [4.334, 7.689, 8.543], [4.096, 9.399, 5.404], [13.313, 5.057, 8.388], [13.37, 13.299, 1.498], [12.403, 10.779, 4.039], [9.815, 3.193, 9.572], [4.138, 3.981, 12.404], [0.837, 8.777, 13.995], [9.218, 7.468, 12.976]], "Sb": [[1.799, 5.092, 0.187], [12.036, 5.023, 12.092], [12.906, 3.184, 5.128], [2.38, 4.016, 8.628], [7.414, 6.091, 10.037], [2.936, 10.018, 10.933], [4.148, 0.718, 4.955], [1.578, 0.21, 12.436], [14.018, 11.769, 8.908], [7.169, 6.558, 4.906], [8.842, 0.563, 3.556], [11.487, 4.995, 2.327], [9.417, 9.444, 3.349], [3.231, 9.089, 2.373], [6.908, 7.733, 0.861], [11.445, 13.555, 6.39], [7.897, 14.432, 7.716], [12.572, 14.296, 8.944], [5.569, 13.482, 2.403], [1.167, 13.709, 6.372], [5.353, 0.522, 11.441], [13.026, 8.59, 10.983], [11.799, 1.638, 0.016], [12.089, 7.522, 5.673], [7.992, 11.505, 10.6], [3.292, 4.225, 4.132], [6.424, 3.112, 1.939], [13.174, 12.645, 12.688]], "Se": [[11.377, 12.824, 0.385], [0.173, 0.99, 7.969], [7.158, 13.135, 4.443], [10.82, 4.769, 4.937], [7.486, 5.96, 13.572], [0.643, 6.673, 12.951], [4.364, 3.041, 6.184], [14.184, 12.176, 3.439], [6.677, 7.659, 8.094], [0.792, 8.859, 9.835], [13.061, 10.03, 6.176], [8.947, 1.011, 9.912], [4.596, 4.324, 10.079], [2.993, 6.203, 7.266], [9.76, 3.749, 11.911], [2.624, 7.759, 4.52], [10.317, 11.869, 3.9], [8.186, 13.216, 12.641], [1.601, 0.789, 4.341], [0.002, 4.848, 6.36], [5.846, 2.558, 13.112], [1.021, 12.387, 11.045], [0.563, 12.611, 14.506], [13.16, 3.889, 14.163], [3.85, 2.446, 2.251], [8.58, 4.666, 8.2], [10.103, 2.889, 1.667], [9.453, 12.368, 7.618], [3.394, 11.21, 4.017], [8.506, 6.555, 2.622], [11.902, 10.775, 10.033], [6.283, 12.728, 9.139], [3.99, 7.579, 10.849], [11.934, 6.983, 8.284], [9.587, 8.373, 5.813], [0.409, 5.048, 10.106], [3.661, 13.736, 7.063], [4.355, 13.451, 13.316], [6.105, 10.224, 11.983], [13.331, 9.81, 13.323], [3.0, 1.067, 10.378], [1.887, 3.301, 12.802], [8.798, 9.296, 14.442], [3.826, 9.897, 7.68], [6.416, 11.306, 1.19], [11.875, 8.857, 2.666], [5.298, 5.572, 3.169], [0.745, 8.63, 1.84], [12.024, 3.003, 8.644], [7.344, 2.562, 4.316], [9.309, 7.87, 10.659], [11.295, 6.806, 13.81], [13.902, 4.216, 2.956], [7.189, 0.578, 1.126], [13.599, 0.836, 12.144], [2.869, 9.885, 13.536], [13.506, 1.099, 1.919], [4.192, 5.813, 13.948], [6.34, 9.056, 4.586], [10.028, 1.173, 6.031]]}}, "run_times": ["melt and quench on a learned NEP in LAMMPS, and an anneal on PET-MAD-S 1.6, 6 runs (98 to 102 atoms): 1,180 to 1,716 s each on 4 vCPUs (AMD EPYC).", "r²SCAN+rVV10 relaxation in VASP, 6 runs (98 to 102 atoms): 371 to 2,565 s each on 16 vCPUs (AMD EPYC, Intel Xeon).", "r²SCAN response to a field in VASP, 4 runs (98 to 102 atoms): 901 to 5,350 s each on 16 vCPUs (AMD EPYC, Intel Xeon).", "r²SCAN+rVV10 force constants in VASP, 4 runs (98 to 102 atoms): 383 to 601 s each on 16 vCPUs (AMD EPYC, Intel Xeon).", "r²SCAN+rVV10 elastic constants in VASP, 6 runs (98 to 102 atoms): 641 to 1,210 s each on 16 vCPUs (AMD EPYC).", "HSE06 levels in VASP, 4 runs (98 to 102 atoms): 155 to 247 s each on 16 vCPUs (AMD EPYC, Intel Xeon).", "r²SCAN optical spectrum in VASP, 4 runs (98 to 102 atoms): 377 to 747 s each on 16 vCPUs (AMD EPYC, Intel Xeon)."]}